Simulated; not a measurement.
{"property": "adsorption energy", "adsorbate": "SiF4", "adsorbate_name": "silicon tetrafluoride", "adsorbate_formula": "F4Si", "surface": "a free monolayer of MoS₂", "series": ["Adsorption of the compounds SiX4 on a free monolayer of MoS₂, changing the ligands", "Adsorption of the compounds MF4 on a free monolayer of MoS₂, changing the central atom M", "Adsorption of SiF4 on layered materials, changing the material"], "definition": "The energy of the slab with one adsorbate, less those of the relaxed clean slab and the free adsorbate, so that a negative one means binding. It has no zero-point, thermal or spin–orbit term.", "method": "Plane-wave PAW DFT, with a dipole correction and Gaussian smearing of 0.01 eV, extrapolated to none. r²SCAN+rVV10 relaxed the slabs at a cutoff of 570 eV with a shifted 2×2 mesh. rev-vdW-DF2, RPBE-D3, HSE06-D3 and ωB97M-V are self-consistent single points on those structures, at 510 eV (570 for ωB97M-V). D3 is the dftd3 library's, with zero damping for RPBE and Becke–Johnson damping for HSE06. The free adsorbate is in a box, at Γ. The DFT code's cutoffs are the middle of a smooth edge, and its single points have its search for lower electronic states. The slab's runs have no spin, and that with the adsorbate was tested for a magnetic state.", "slab": "The sheet has the bulk crystal's lattice, and one atom is held so that it can't drift. Its cell has 32 S and 16 Mo, and one adsorbate on one side, which is 0.72 per nm².", "search": "The learned potential PET-MAD with D3 and another learned potential proposed poses from 208 starts and 48 further moves. DFT took a few steps in 8 trials, and went on to relax 4. The search was for the whole molecule, and didn't look for its reactions, whose products may lie much lower. Starts were put in contact, so a barrier may lie between the gas and a structure here.", "known_errors": "Against 9 measured energies of hydrocarbons, N₂ and CO on graphite or graphene, r²SCAN+rVV10 passed our check. It missed them by 0.01 eV on average (3% of their mean), and changes between like cases by 0.02 eV (7%). The other methods' errors in the energies were 6% in rev-vdW-DF2 and 6% in RPBE-D3. None of those adsorbates had F or Si, so this case counts as unchecked. In 76 adsorptions of molecules on silicon and, less often, its oxide and nitride, mostly weak ones, the mean differences from our values corrected to CCSD(T) were 8% (0.05 eV) for r²SCAN+rVV10, 10% for rev-vdW-DF2, 12% for ωB97M-V, 15% for RPBE-D3 and 17% for HSE06-D3. In 70 random cases, two searches that were at least as thorough as this one differed by over 0.05 eV in five (by up to 1.2 eV, or about 50%), and in a sixth only one of them found a minimum with the molecule whole. So a lower structure is missed in a few per cent or more. In 25 cases, 1.3 to 2 times the area moved the energy by 0.02 eV on average (1%), and 0.19 at most. In 27 cases on nine crystalline faces, a slab half as thick again moved it by 0.01 eV on average (1%) and 0.08 at most, but on rutile TiO₂(110) the thickness moved it by up to 0.3 eV (12%).", "adsorption_energy_eV": {"r²SCAN+rVV10": -0.25, "rev-vdW-DF2": -0.2, "RPBE-D3": -0.23, "HSE06-D3": -0.32, "ωB97M-V": -0.27}, "agreement": "The 5 functionals agree on the sign. They span 0.12 eV, or 48% of r²SCAN+rVV10's value.", "in_r²SCAN+rVV10": {"geometry": {"about": "A bond here is a distance within 0.4 Å of the sum of two covalent radii, or 0.3 Å with H.", "binding": "No atom of it is within bonding distance of the surface, and it has no ordinary hydrogen bond.", "pair_that_comes_nearest_to_a_bond_ang": {"adsorbate Si to surface S": 3.46}, "height_of_its_lowest_F_over_the_outermost_S_ang": 2.94, "its_most_changed_bonds_free_and_adsorbed_ang": {"Si–F": [[1.559, 1.561], [1.559, 1.561], [1.559, 1.561], [1.559, 1.56]]}, "largest_move_in_the_slab_but_for_H_ang": {"S": 0.01}, "shortest_distance_to_its_periodic_images_ang": 10.13}, "parts_of_the_energy_eV": {"straining_the_slab": 0.0, "straining_the_adsorbate": 0.0, "joining_the_two_in_those_shapes": -0.25}, "rVV10's_term_within_the_whole_eV": -0.17, "bader_charges_e": {"net_on_the_adsorbate's_atoms": -0.03}, "dipole_of_the_free_adsorbate_debye": 0.0, "shift_of_the_vacuum_level_on_adsorption_eV": 0.02, "vibrations": {"about": "Harmonic and unscaled. The slab is fixed. Modes against the surface are rough, and those under 100 cm⁻¹ aren't listed.", "free_per_cm": [1028, 1026, 1025, 790, 381, 380, 380, 260, 259], "adsorbed_per_cm": [1018, 1017, 1017, 785, 378, 378, 368, 261, 261], "change_of_zero_point_energy_on_adsorption_eV": 0.01}, "structure": {"about": "In Å, from the slab's nearest atom, with z along the outward normal.", "cell_ang": [[12.693, 0.0, 0.0], [-6.346, 10.992, 0.0], [0.0, 0.0, 20.0]], "adsorbate": ["Si 0.00 -0.02 3.46", "F 1.27 0.75 2.95", "F -1.29 0.70 2.96", "F 0.03 -1.49 2.95", "F 0.00 -0.02 5.02"], "nearest_atoms_of_the_slab": ["S 0.00 0.00 0.00", "S 1.59 -2.75 0.01", "S -3.17 0.00 0.01", "S 1.59 2.75 0.01", "S -1.59 -2.75 0.01", "S 3.17 0.00 0.01", "S -1.59 2.75 0.01", "Mo 0.00 -1.83 -1.55", "Mo 1.59 0.92 -1.54", "Mo -1.59 0.92 -1.54"]}}, "orbital_levels_from_the_vacuum_eV": {"about": "A thin slab's edges differ from a thick crystal's, and may be those of either face. An empty level within 1.2 eV of the vacuum is left out.", "r²SCAN+rVV10": {"clean_slab_over_the_whole_zone": {"highest_filled": -6.16, "lowest_empty": -4.4}, "free_adsorbate": {"highest_filled": -11.15}, "clean_slab_on_the_mesh": {"highest_filled": -6.19, "lowest_empty": -4.34}, "with_the_adsorbate_on_the_mesh": {"highest_filled": -6.21, "lowest_empty": -4.36, "shares_of_those_on_the_adsorbate": [0.0, 0.0]}}, "HSE06": {"clean_slab_over_the_whole_zone": {"highest_filled": -6.38, "lowest_empty": -4.23}, "free_adsorbate": {"highest_filled": -12.4}, "clean_slab_on_the_mesh": {"highest_filled": -6.44, "lowest_empty": -4.16}, "with_the_adsorbate_on_the_mesh": {"highest_filled": -6.47, "lowest_empty": -4.19, "shares_of_those_on_the_adsorbate": [0.0, 0.0]}}}, "runs_below": "They are those on the slab with its adsorbate, and any that ran out of memory. The references' had like inputs, and are left out with their warnings. The first steps were stopped after six on purpose, which the DFT code can call a failure.", "run_times": ["relaxations with a learned potential, and not DFT (53 atoms): 9 s on one shared H100.", "search for poses with the learned potential PET-MAD-S 1.6.0 and D3 (53 atoms): 410 s on 16 vCPUs (AMD EPYC).", "r²SCAN+rVV10 first steps from several poses in the DFT code, 2 runs (53 atoms): 408 to 485 s each on 8 vCPUs (AMD EPYC).", "r²SCAN+rVV10 relaxation, 2 runs (53 atoms): 46 to 250 s each on 8 vCPUs (AMD EPYC).", "r²SCAN+rVV10 forces at displaced structures, for vibrations, in the DFT code (53 atoms): 1,006 s on 8 vCPUs (AMD EPYC).", "r²SCAN+rVV10 single point, 2 runs (53 atoms): 494 to 935 s each on 8 vCPUs (AMD EPYC).", "rev-vdW-DF2 and RPBE single points (53 atoms): 57 s on 8 vCPUs (AMD EPYC).", "HSE06 single point (53 atoms): 17 s on one H200.", "ωB97M-V single point (53 atoms): 33 s on one H200."]}